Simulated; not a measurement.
{"formula": "Pb5Ge3O11", "space_group": "P3", "property": "elastic stiffness", "method": {"name": "r²SCAN, from the stresses under strains of about 1% with the atoms relaxed, at 0 K", "program": "dft", "known_error": "In our tests of r²SCAN on semiconductors and insulators without moments, the bulk modulus was typically 6% from the measured one (167 crystals), and the shear modulus 4%, mostly too high (57)."}, "notes": ["The constants are the independent ones, in Voigt's notation, with x along a and y in the plane of a and b.", "The first three moduli are a polycrystal's, as Hill's means of Reuss's and Voigt's bounds, and they give the sound speeds and the Debye temperature. The hydrostatic bulk modulus is a single crystal's, in the limit of zero pressure. The minimum conductivity is Cahill's estimate of what vibrations alone would carry in the same solid fully disordered, at high temperature, and isn't the crystal's.", "An elastically stable crystal can still have unstable vibrations.", "The values leave out spin–orbit coupling.", "The remaining notes are on the crystal's structure and ground state.", "The gap in r²SCAN is typically 20 to 30% too narrow, by our tests.", "With spin–orbit coupling a gap in r²SCAN is usually too narrow, so it needn't be nearer the real one than the gap without."], "caution": "The crystal's structure or ground state is in some doubt; see the notes after the results.", "structure": {"cell": {"a": 10.283, "c": 10.727}, "sites": [["Pb", "1a", 0, 0, 0], ["Pb", "1a", 0, 0, 0.3275], ["Pb", "1a", 0, 0, 0.6495], ["Pb", "1b", "1/3", "2/3", 0.3256], ["Pb", "1b", "1/3", "2/3", 0.6676], ["Pb", "1b", "1/3", "2/3", 0.9912], ["Pb", "3d", 0.3965, 0.0599, 0.5103], ["Pb", "3d", 0.408, 0.0804, 0.1437], ["Pb", "3d", 0.4119, 0.3394, 0.8488], ["Ge", "3d", 0.0556, 0.7165, 0.1695], ["Ge", "3d", 0.0529, 0.3274, 0.8325], ["Ge", "3d", 0.0645, 0.7091, 0.4728], ["O", "3d", 0.023, 0.6235, 0.3193], ["O", "3d", 0.0837, 0.8319, 0.8683], ["O", "3d", 0.1522, 0.5252, 0.8315], ["O", "3d", 0.1678, 0.4183, 0.1575], ["O", "3d", 0.1684, 0.1649, 0.4898], ["O", "3d", 0.1922, 0.1441, 0.1606], ["O", "3d", 0.1948, 0.4587, 0.4748], ["O", "3d", 0.2872, 0.0376, 0.6911], ["O", "3d", 0.3559, 0.094, 0.943], ["O", "3d", 0.4296, 0.4208, 0.0603], ["O", "3d", 0.4339, 0.4288, 0.5833]], "relaxed_in": "r²SCAN", "starting_structure": "a measured one from the Crystallography Open Database"}, "values": {"bulk_modulus_GPa": 37.5, "shear_modulus_GPa": 22.9, "young_modulus_GPa": 57.0, "poisson_ratio": 0.25, "elastically_stable": true, "elastic_constants_GPa": {"C11": 68.2, "C12": 25.5, "C13": 16.2, "C33": 85.7, "C44": 20.3, "C14": 0.0, "C15": -2.0}, "density_g_per_cm3": 7.25, "hydrostatic_bulk_modulus_GPa": 37.5, "bulk_modulus_bounds_GPa": [37.5, 37.5], "shear_modulus_bounds_GPa": [22.4, 23.3], "universal_anisotropy_index": 0.22, "bulk_over_shear_modulus": 1.64, "young_moduli_along_x_y_z_GPa": [57.1, 57.1, 80.1], "linear_compressibilities_along_x_y_z_per_TPa": [9.26, 9.26, 8.17], "longitudinal_sound_speed_km_per_s": 3.06, "transverse_sound_speed_km_per_s": 1.78, "mean_sound_speed_km_per_s": 1.97, "debye_temperature_K": 227, "minimum_lattice_thermal_conductivity_W_per_m_K": 0.55}, "measured": ["Measured: C11 67.8 GPa (298 K, ultrasonic pulse superposition).", "Measured: C11 68 GPa (298 K, ultrasonic).", "Measured: C12 25.7 GPa (298 K, ultrasonic).", "Measured: C12 25.2 GPa (298 K, ultrasonic pulse superposition).", "Measured: C13 18.9 GPa (298 K, ultrasonic).", "Measured: C13 17.9 GPa (298 K, ultrasonic pulse superposition).", "Measured: C33 94.2 GPa (298 K, ultrasonic).", "Measured: C33 93 GPa (298 K, ultrasonic pulse superposition).", "Measured: C44 22.3 GPa (298 K, ultrasonic).", "Measured: Poisson's ratio 0.249 (trigonal, single crystal, 298 K, Hill average of single-crystal constants, adiabatic, ultrasonic pulse).", "Measured: Poisson's ratio 0.248 (trigonal, single crystal, 298 K, Hill average of single-crystal constants, adiabatic, resonance).", "Measured: bulk modulus 39.44 GPa (trigonal, single crystal, 298 K, Hill average of single-crystal constants, adiabatic, resonance).", "Measured: bulk modulus 39.51 GPa (trigonal, single crystal, 298 K, Hill average of single-crystal constants, adiabatic, ultrasonic pulse).", "Measured: density 7.39 g/cm³ (trigonal, single crystal, bulk density).", "Measured: density 7.33 g/cm³ (trigonal, single crystal, bulk density).", "Measured: longitudinal speed of sound 3.01 km/s.", "Measured: longitudinal speed of sound 3.119 km/s (trigonal, single crystal, 298 K, Hill average of single-crystal constants, adiabatic, resonance).", "Measured: shear modulus 23.91 GPa (trigonal, single crystal, 298 K, Hill average of single-crystal constants, adiabatic, resonance).", "Measured: shear modulus 23.82 GPa (trigonal, single crystal, 298 K, Hill average of single-crystal constants, adiabatic, ultrasonic pulse).", "Measured: transverse speed of sound 1.806 km/s (trigonal, single crystal, 298 K, Hill average of single-crystal constants, adiabatic, resonance).", "Measured: transverse speed of sound 1.795 km/s (trigonal, single crystal, 298 K, Hill average of single-crystal constants, adiabatic, ultrasonic pulse)."], "ground_state": {"method": "r²SCAN", "program": "dft", "energy_above_hull_meV_per_atom": 0, "magnetic_order": "none"}, "notes_on_the_results": {"notes": ["The remaining notes are on the crystal's structure and ground state.", "The ground state's band edges weren't searched for again with spin–orbit coupling, so its gap with that may be too wide."]}, "run_times": {"this_property": ["r²SCAN relaxation in a fixed cell for the elastic constants, 5 runs (57 atoms, 3×3×3 k-mesh): from 90 s (5 steps) to 4.7 min (6 steps) on 16 vCPUs, summing to 18 min."]}}